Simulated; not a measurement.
{"formula": "Mg2InPN4", "space_group": "Pmn2_1", "property": "elastic stiffness", "method": {"name": "r²SCAN, from the stresses under strains of about 1% with the atoms relaxed, at 0 K", "program": "dft", "known_error": "In our tests of r²SCAN on semiconductors and insulators without moments, the bulk modulus was typically 6% from the measured one (167 crystals), and the shear modulus 4%, mostly too high (57)."}, "notes": ["The constants are the independent ones, in Voigt's notation, with x along a and y in the plane of a and b.", "The first three moduli are a polycrystal's, as Hill's means of Reuss's and Voigt's bounds, and they give the sound speeds and the Debye temperature. The hydrostatic bulk modulus is a single crystal's, in the limit of zero pressure. The minimum conductivity is Cahill's estimate of what vibrations alone would carry in the same solid fully disordered, at high temperature, and isn't the crystal's.", "An elastically stable crystal can still have unstable vibrations.", "The remaining notes are on the crystal's structure and ground state.", "The gap in r²SCAN is typically 20 to 30% too narrow, by our tests."], "values": {"bulk_modulus_GPa": 157, "shear_modulus_GPa": 83.8, "young_modulus_GPa": 213, "poisson_ratio": 0.27, "elastically_stable": true, "elastic_constants_GPa": {"C11": 288, "C12": 107, "C13": 92.3, "C22": 268, "C23": 83.9, "C33": 289, "C44": 78.2, "C55": 81.4, "C66": 74.3}, "density_g_per_cm3": 4.37, "hydrostatic_bulk_modulus_GPa": 157, "bulk_modulus_bounds_GPa": [157, 157], "shear_modulus_bounds_GPa": [83.3, 84.3], "universal_anisotropy_index": 0.06, "bulk_over_shear_modulus": 1.87, "young_moduli_along_x_y_z_GPa": [232, 219, 249], "linear_compressibilities_along_x_y_z_per_TPa": [1.93, 2.28, 2.18], "longitudinal_sound_speed_km_per_s": 7.84, "transverse_sound_speed_km_per_s": 4.38, "mean_sound_speed_km_per_s": 4.88, "debye_temperature_K": 636, "minimum_lattice_thermal_conductivity_W_per_m_K": 1.8}, "structure": {"cell": {"a": 6.433, "b": 5.662, "c": 5.23}, "sites": [["Mg", "4b", 0.2472, 0.169, 0], ["In", "2a", 0, 0.3522, 0.4981], ["P", "2a", 0, 0.676, 0.9925], ["N", "2a", 0, 0.3938, 0.0828], ["N", "2a", 0, 0.6898, 0.6775], ["N", "4b", 0.2078, 0.8188, 0.1046]], "relaxed_in": "r²SCAN", "starting_structure": "a calculated one from the Alexandria database"}, "ground_state": {"method": "r²SCAN", "program": "dft", "energy_above_hull_meV_per_atom": 8, "magnetic_order": "none"}, "run_times": {"this_property": ["r²SCAN relaxation in a fixed cell for the elastic constants, 7 runs (16 atoms, 96 k-points): from 11 s (3 steps) to 21 s (5 steps) on 16 vCPUs (AMD EPYC), summing to 2.0 min."]}}